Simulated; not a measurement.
{"formula": "PdBiSb", "space_group": "P2_13", "property": "orbital make-up of the electronic states", "method": {"name": "r²SCAN, with Löwdin's projections of the states", "program": "our DFT code", "known_error": "In our tests on 61 crystals, our DFT code and VASP agreed within 0.05 eV on a centre and 1 point on a share nine times in ten, but another choice of orbitals often changes a share by 10 to 60% of itself, and typically moves a centre by 0.1 eV, or by 0.3 for an early metal's d and 0.7 for a metal's p."}, "notes": ["Our DFT code projects the states on free atoms' orbitals, made orthogonal by Löwdin's method, and our own script averages over energy, so counts and shares are approximate.", "A shell's centre is the mean energy of the middle 80% of its filled states, over all its element's atoms, and its marks are the means around their 10% and 90% points. Its count includes its share of the bonds, so a formally empty shell has one too.", "Energies are from the Fermi level, and states are counted down to −12 eV, or −17 for Bi 6s, Bi 6p, Sb 5s and Sb 5p. A shell may have gaps between its marks, so its centre is a mean and needn't be a level. Weight in a distant band can pull a mark far out, and the centre too.", "Densities of states are of both spins, and are converged to about 5%, except beside narrow peaks and in dips. Those at the Fermi level are averaged over about 0.1 eV, so beside a steep edge they take in its tail.", "The rest of the states lies in shells that aren't named, such as most elements' outer s, or in no orbital, as between the atoms. Most metals' empty p shells aren't projected on, so their neighbours' counts and shares take in part of that weight.", "These states are calculated without spin–orbit coupling, which would split Bi 6p and Sb 5p."], "caution": "The crystal's structure or ground state is in some doubt; see the notes after the results.", "structure": {"cell": {"a": 6.653}, "sites": [["Pd", "4a", 0.2589, 0.2589, 0.2589], ["Bi", "4a", 0.6205, 0.6205, 0.6205], ["Sb", "4a", 0.8771, 0.8771, 0.8771]], "relaxed_in": "r²SCAN", "starting_structure": "a calculated one from the Open Quantum Materials Database"}, "values": {"filled_shells": {"Pd 4d": {"electrons_per_atom": 9.2, "centre_eV": -3.57, "lower_mark_eV": -4.8, "upper_mark_eV": -2.3}, "Bi 6s": {"electrons_per_atom": 1.8, "centre_eV": -10.95, "lower_mark_eV": -12.2, "upper_mark_eV": -5.8}, "Bi 6p": {"electrons_per_atom": 3.1, "centre_eV": -2.86, "lower_mark_eV": -6.3, "upper_mark_eV": -0.6}, "Sb 5s": {"electrons_per_atom": 1.7, "centre_eV": -9.16, "lower_mark_eV": -11.2, "upper_mark_eV": -4.1}, "Sb 5p": {"electrons_per_atom": 3.3, "centre_eV": -2.93, "lower_mark_eV": -5.9, "upper_mark_eV": -0.6}}, "states_at_the_fermi_level_per_eV_per_atom": 0.35, "mean_states_per_eV_per_atom_in_ranges_from_the_fermi_level": {"−1.5 to 0 eV": 0.53, "−0.3 to 0 eV": 0.34, "0 to 0.3 eV": 0.3, "0 to 1.5 eV": 0.41}, "shares_at_the_fermi_level_percent": {"Bi 6p": 38, "Sb 5p": 36, "Pd 4d": 13, "Sb 5s": 4, "Bi 6s": 3, "the rest": 6}, "states_at_the_fermi_level_per_eV_per_atom_of_its_element": {"Pd 4d": 0.13, "Bi 6s": 0.028, "Bi 6p": 0.39, "Sb 5s": 0.047, "Sb 5p": 0.38}}, "ground_state": {"method": "r²SCAN", "program": "our DFT code", "energy_above_hull_meV_per_atom": 25, "magnetic_order": "none"}, "notes_on_the_results": {"notes": ["Within 1.5 eV of the Fermi level the density of states, per eV and atom and averaged over about 0.1 eV, is highest (0.81) at −0.55 eV. Within 1.5 eV of the Fermi level it is lowest (0.29) at +0.10 eV.", "The remaining notes are on the crystal's structure and ground state.", "Learned potentials relaxed some other structures of this formula and put them higher, and DFT didn't calculate them, so one may still be lower."]}, "run_times": {"this_property": ["Our DFT code, r²SCAN single point with density of states (12 atoms, 6×6×6 k-mesh, 10×10×10 k-mesh for the density of states): 56 s on 16 vCPUs (Intel Xeon)."]}}